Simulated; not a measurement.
{"formula": "Ca3Zn2Sb4", "space_group": "C2/m", "property": "Bader charges", "method": {"name": "r²SCAN+rVV10, with Bader's analysis of the density", "program": "our DFT code", "known_error": "In our tests on over 100 crystals, our DFT code's and VASP's mean charges of an element differed by 0.01 e in the median, and by about 0.3 e at most, in perchlorates, where our DFT code's match a calculation with all the electrons."}, "notes": ["A Bader charge is not an oxidation state: in a salt it's usually smaller, and in an alloy it also counts how the atoms share the space.", "Our own script averages the atoms' charges, and gives any maximum of the density on a bond between two like atoms of a non-metal or metalloid to those atoms.", "Electrons between the atoms, as in an electride, count as an atom's unless the density has a maximum there.", "The values leave out spin–orbit coupling."], "values": {"mean_charges_e": {"Ca": 1.41, "Zn": 0.2, "Sb": -1.16}, "mean_basin_volumes_Å3": {"Ca": 15.1, "Zn": 17.7, "Sb": 39.7}}, "structure": {"cell": {"a": 13.622, "b": 4.22, "c": 9.536, "beta": 119}, "sites": [["Ca", "2a", 0, 0, 0], ["Ca", "4i", 0.3747, 0, 0.3032], ["Zn", "4i", 0.3058, 0, 0.6397], ["Sb", "4i", 0.0841, 0, 0.39], ["Sb", "4i", 0.3053, 0, 0.9206]], "relaxed_in": "r²SCAN+rVV10", "starting_structure": "a calculated one from the Alexandria database"}, "ground_state": {"method": "r²SCAN+rVV10", "program": "our DFT code", "energy_above_hull_meV_per_atom": 117, "magnetic_order": "none"}, "notes_on_the_results": {"notes": ["The remaining notes are on the crystal's structure and ground state.", "Another structure of this formula, one from Alexandria in space group C2/m too but with its atoms arranged differently, lies 95 meV per atom below the crystal."]}, "run_times": {"this_property": ["Our DFT code, r²SCAN+rVV10 single point with Bader charges (9 atoms, 400 k-points): 17 s on 16 vCPUs (Intel Xeon)."]}}